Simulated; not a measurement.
{"film": "amorphous In–Ga–Zn oxide (In:Ga:Zn = 1:2:1)", "defect": "none", "method": "Plane-wave PAW DFT in VASP 6.6.1, with the potentials In_d, Ga_d_GW, Zn, O and H, at 450 eV, in a periodic amorphous cell of about 72 metal atoms, made self-consistent at the one k-point (¼, ¼, ¼). Each run begins with a rough one in PBEsol, which in a charged cell gives a BRMIX warning, as it starts from neutral atoms. Every run is a single point at a structure that r²SCAN relaxed in our DFT code, in a cell that a learned potential had quenched. The O K edge is the absorption of X-rays by one O's 1s electron, in the dipole approximation, as the mean of three polarisations. The cell is made self-consistent, without spin, with a whole 1s electron or half of one taken from that O and from the cell, in the meta-GGA r²SCAN or LAK. With that density held, the empty levels are found at four special k-points. A line's energy is its level, plus the cost in total energy of the whole hole in the same functional, plus one constant for each method, which puts crystalline ZnO's highest peak at 537.6 eV, the median of seven published spectra, which span 1.1 eV. Lines are Gaussians, 1 eV wide at half height, and there are no vibrations or excitations of a second electron. Everything is for 528 to 548 eV. The edge is where the cross-section first reaches 0.25 Mb, the mean energy is weighted by it, and a peak is a maximum that stands out by 3% of the highest. An initial-state shift is the depth of r²SCAN's 1s level with no hole, less the mean in the perfect cell. The O were drawn at random. In, Ga and Zn count as bonded to O within 2.65, 2.35 and 2.5 Å, and to H within 2.45, 2.2 and 2.25, and H to O within 1.3.", "film's_making": "The film is modelled by 8 cubic, periodic and stoichiometric cells of 171 atoms, with no surface and no hydrogen of their own. A learned potential cooled each from a melt, at 10 K/ps from 1,900 to 700 K, at no pressure. r²SCAN relaxed the cells to zero pressure, though a cube keeps a shear stress of about 1 GPa, and aged them: it put a vacancy (neutral, and +2) or a proton at each O, or a hydride beside each metal atom, relaxed, undid that and relaxed again, and kept any form that was over 0.04 eV lower with no O–O or metal–metal bond. A wider search can still find lower ones. A sputtered or ALD film isn't made so, and its structure may differ.", "known_errors": "At three sites in r²SCAN with a whole hole, a 3×3×3 mesh in place of the four k-points changed the cross-section by 1% on average, and moved the edge and peaks by at most 0.1 eV, though a faint peak can come or go. No larger cell was tried, and no second code has repeated a spectrum.", "lab_check": "Six measured peaks of crystalline β-Ga₂O₃, In₂O₃ and Mg(OH)₂ were compared with our nearest ones. On the scale that we had fixed beforehand, from the highest peaks of ZnO and MgO, r²SCAN's with a whole hole were 1.0 eV off on average, or 30% of the peaks' spacing, which misses our bar of 15%. That matched different peaks of MgO, so after seeing the spectra we set the scale here on ZnO alone. On it the miss is 0.5 eV (15%) with a whole hole in either functional, which is no fresh test. Half a hole does as well on the oxides, but gives no separate first peak in the hydroxide. The heights weren't checked, and we found no measured spectrum of a film like these or of a defect.", "series": "O K edges: perfect cells of amorphous In–Ga–Zn oxide (In:Ga:Zn = 1:2:1)", "cell": {"name": "cell 4", "atoms": "In18 Ga36 Zn18 O99", "side_Å": 12.97, "film's_density_g/cm³": 5.66}, "atoms": [{"O": "atom 91", "neighbours_(and_how_many_O_each_metal_has)": "Ga at 1.80 Å (4 O), In at 2.05 Å (6 O), In at 2.26 Å (5 O)", "initial-state_shift_in_r²SCAN_eV": -0.48, "cross-section_in_Mb_at_every_0.5_eV_from_528_eV": {"r²SCAN, whole hole": "0.00 0.00 0.00 0.00 0.00 0.02 0.07 0.16 0.30 0.49 0.69 0.76 0.75 0.78 0.87 0.82 0.69 0.68 0.84 1.00 1.03 0.91 0.74 0.63 0.60 0.56 0.49 0.42 0.34 0.29 0.27 0.28 0.29 0.28 0.26 0.26 0.27 0.28 0.28 0.29 0.29"}, "peaks_in_eV_(and_Mb)": {"r²SCAN, whole hole": "535.1 (0.88), 537.8 (1.04)", "r²SCAN, half a hole": "535.1 (0.89), 538.1 (1.18)", "LAK, whole hole": "535.1 (0.88), 537.7 (1.00)"}, "edge_eV": {"r²SCAN, whole hole": 531.83, "r²SCAN, half a hole": 531.85, "LAK, whole hole": 531.8}, "mean_energy_eV": {"r²SCAN, whole hole": 538.26, "r²SCAN, half a hole": 538.62, "LAK, whole hole": 538.24}}, {"O": "atom 97", "neighbours_(and_how_many_O_each_metal_has)": "Ga at 1.90 Å (4 O), Zn at 1.99 Å (4 O), In at 2.13 Å (6 O), In at 2.20 Å (6 O)", "initial-state_shift_in_r²SCAN_eV": 0.58, "cross-section_in_Mb_at_every_0.5_eV_from_528_eV": {"r²SCAN, whole hole": "0.00 0.00 0.00 0.00 0.00 0.00 0.00 0.01 0.06 0.18 0.34 0.59 0.98 1.31 1.28 1.11 1.01 0.80 0.72 0.75 0.83 0.82 0.70 0.63 0.60 0.59 0.54 0.48 0.45 0.40 0.38 0.38 0.34 0.30 0.29 0.30 0.29 0.28 0.29 0.31 0.35"}, "peaks_in_eV_(and_Mb)": {"r²SCAN, whole hole": "534.7 (1.35), 538.2 (0.84)", "r²SCAN, half a hole": "534.7 (1.18), 537.9 (1.05)", "LAK, whole hole": "534.7 (1.32), 538.1 (0.79)"}, "edge_eV": {"r²SCAN, whole hole": 532.75, "r²SCAN, half a hole": 532.79, "LAK, whole hole": 532.75}, "mean_energy_eV": {"r²SCAN, whole hole": 538.59, "r²SCAN, half a hole": 538.94, "LAK, whole hole": 538.58}}, {"O": "atom 115", "neighbours_(and_how_many_O_each_metal_has)": "Ga at 1.88 Å (4 O), Zn at 1.92 Å (4 O), Zn at 1.95 Å (4 O)", "initial-state_shift_in_r²SCAN_eV": -0.25, "cross-section_in_Mb_at_every_0.5_eV_from_528_eV": {"r²SCAN, whole hole": "0.00 0.00 0.00 0.00 0.00 0.00 0.02 0.08 0.21 0.45 0.84 1.17 1.19 1.03 0.89 0.77 0.69 0.60 0.53 0.55 0.58 0.61 0.62 0.63 0.63 0.56 0.49 0.47 0.47 0.47 0.46 0.43 0.39 0.37 0.36 0.36 0.37 0.43 0.47 0.48 0.51"}, "peaks_in_eV_(and_Mb)": {"r²SCAN, whole hole": "533.7 (1.21), 539.8 (0.63)", "r²SCAN, half a hole": "534.6 (1.10), 539.6 (0.78)", "LAK, whole hole": "533.5 (1.13), 539.7 (0.63)"}, "edge_eV": {"r²SCAN, whole hole": 532.11, "r²SCAN, half a hole": 532.17, "LAK, whole hole": 531.85}, "mean_energy_eV": {"r²SCAN, whole hole": 538.77, "r²SCAN, half a hole": 539.09, "LAK, whole hole": 538.69}}, {"O": "atom 131", "neighbours_(and_how_many_O_each_metal_has)": "Ga at 1.84 Å (4 O), Zn at 1.95 Å (4 O), Ga at 1.98 Å (5 O)", "initial-state_shift_in_r²SCAN_eV": -0.06, "cross-section_in_Mb_at_every_0.5_eV_from_528_eV": {"r²SCAN, whole hole": "0.00 0.00 0.00 0.00 0.00 0.00 0.01 0.05 0.13 0.28 0.52 0.89 1.33 1.30 0.94 0.84 0.83 0.76 0.69 0.68 0.68 0.59 0.52 0.57 0.58 0.48 0.43 0.45 0.55 0.63 0.57 0.50 0.42 0.33 0.30 0.33 0.37 0.39 0.37 0.33 0.33"}, "peaks_in_eV_(and_Mb)": {"r²SCAN, whole hole": "534.2 (1.40), 539.8 (0.59), 542.5 (0.63), 546.4 (0.39)", "r²SCAN, half a hole": "534.4 (1.20), 537.6 (0.92), 539.5 (0.74), 542.4 (0.78), 546.1 (0.44)", "LAK, whole hole": "534.1 (1.36), 539.8 (0.56), 542.6 (0.61), 546.4 (0.38)"}, "edge_eV": {"r²SCAN, whole hole": 532.43, "r²SCAN, half a hole": 532.54, "LAK, whole hole": 532.36}, "mean_energy_eV": {"r²SCAN, whole hole": 538.71, "r²SCAN, half a hole": 539.05, "LAK, whole hole": 538.66}}, {"O": "atom 165", "neighbours_(and_how_many_O_each_metal_has)": "Ga at 1.91 Å (5 O), Ga at 1.94 Å (4 O), Zn at 2.04 Å (4 O), In at 2.14 Å (6 O)", "initial-state_shift_in_r²SCAN_eV": 0.71, "cross-section_in_Mb_at_every_0.5_eV_from_528_eV": {"r²SCAN, whole hole": "0.00 0.00 0.00 0.00 0.00 0.00 0.00 0.00 0.02 0.09 0.24 0.54 0.96 1.24 1.25 1.18 1.07 0.98 0.95 0.81 0.69 0.71 0.71 0.69 0.63 0.52 0.46 0.41 0.36 0.39 0.44 0.39 0.34 0.33 0.34 0.37 0.42 0.42 0.39 0.35 0.34"}, "peaks_in_eV_(and_Mb)": {"r²SCAN, whole hole": "534.7 (1.27), 543.0 (0.44), 546.3 (0.42)", "r²SCAN, half a hole": "535.3 (1.20), 542.6 (0.57), 546.0 (0.48)", "LAK, whole hole": "534.8 (1.25), 543.0 (0.43), 546.3 (0.42)"}, "edge_eV": {"r²SCAN, whole hole": 533.02, "r²SCAN, half a hole": 533.06, "LAK, whole hole": 532.99}, "mean_energy_eV": {"r²SCAN, whole hole": 538.84, "r²SCAN, half a hole": 539.19, "LAK, whole hole": 538.82}}, {"O": "atom 170", "neighbours_(and_how_many_O_each_metal_has)": "Ga at 1.83 Å (4 O), In at 2.10 Å (6 O), In at 2.14 Å (5 O)", "initial-state_shift_in_r²SCAN_eV": -0.01, "cross-section_in_Mb_at_every_0.5_eV_from_528_eV": {"r²SCAN, whole hole": "0.00 0.00 0.00 0.00 0.00 0.01 0.04 0.11 0.28 0.63 0.97 1.02 0.98 0.95 0.81 0.63 0.58 0.59 0.56 0.61 0.64 0.62 0.68 0.71 0.65 0.58 0.52 0.47 0.42 0.40 0.41 0.43 0.41 0.37 0.36 0.38 0.40 0.40 0.38 0.35 0.33"}, "peaks_in_eV_(and_Mb)": {"r²SCAN, whole hole": "533.3 (1.03), 539.4 (0.71), 543.6 (0.43), 546.3 (0.40)", "r²SCAN, half a hole": "534.8 (1.07), 539.1 (0.86), 545.9 (0.49)", "LAK, whole hole": "533.3 (1.00), 539.4 (0.66), 543.7 (0.42), 546.2 (0.40)"}, "edge_eV": {"r²SCAN, whole hole": 531.94, "r²SCAN, half a hole": 531.8, "LAK, whole hole": 531.9}, "mean_energy_eV": {"r²SCAN, whole hole": 538.62, "r²SCAN, half a hole": 538.88, "LAK, whole hole": 538.59}}, {"O": "atom 81", "neighbours_(and_how_many_O_each_metal_has)": "Ga at 1.89 Å (4 O), In at 2.14 Å (6 O), In at 2.18 Å (5 O), In at 2.47 Å (6 O)", "initial-state_shift_in_r²SCAN_eV": 0.39, "cross-section_in_Mb_at_every_0.5_eV_from_528_eV": {"r²SCAN, whole hole": "0.00 0.00 0.00 0.00 0.00 0.00 0.02 0.08 0.25 0.60 0.93 1.04 0.96 0.76 0.55 0.52 0.63 0.72 0.79 0.88 0.98 0.96 0.85 0.81 0.81 0.68 0.49 0.37 0.30 0.25 0.23 0.24 0.27 0.28 0.27 0.27 0.28 0.28 0.27 0.27 0.27"}, "peaks_in_eV_(and_Mb)": {"r²SCAN, whole hole": "533.5 (1.04), 538.1 (0.99)", "r²SCAN, half a hole": "533.6 (0.96), 538.1 (1.09), 539.7 (1.22)", "LAK, whole hole": "533.4 (0.98), 538.1 (0.93)"}, "edge_eV": {"r²SCAN, whole hole": 531.99, "r²SCAN, half a hole": 531.79, "LAK, whole hole": 531.97}, "mean_energy_eV": {"r²SCAN, whole hole": 538.23, "r²SCAN, half a hole": 538.51, "LAK, whole hole": 538.22}}, {"O": "atom 100", "neighbours_(and_how_many_O_each_metal_has)": "Ga at 1.83 Å (4 O), Ga at 1.85 Å (4 O), In at 2.32 Å (6 O)", "initial-state_shift_in_r²SCAN_eV": 0.11, "cross-section_in_Mb_at_every_0.5_eV_from_528_eV": {"r²SCAN, whole hole": "0.00 0.00 0.00 0.00 0.00 0.00 0.01 0.03 0.12 0.32 0.61 0.98 1.11 0.99 0.93 0.97 1.01 0.99 0.98 0.92 0.75 0.60 0.48 0.39 0.40 0.46 0.48 0.48 0.46 0.44 0.41 0.37 0.34 0.33 0.35 0.33 0.29 0.28 0.29 0.28 0.29"}, "peaks_in_eV_(and_Mb)": {"r²SCAN, whole hole": "533.9 (1.11), 536.0 (1.01), 541.0 (0.48)", "r²SCAN, half a hole": "537.2 (1.36), 541.3 (0.62)", "LAK, whole hole": "533.9 (1.08), 536.0 (1.01), 541.0 (0.48)"}, "edge_eV": {"r²SCAN, whole hole": 532.36, "r²SCAN, half a hole": 532.46, "LAK, whole hole": 532.32}, "mean_energy_eV": {"r²SCAN, whole hole": 538.36, "r²SCAN, half a hole": 538.81, "LAK, whole hole": 538.33}}], "mean_spectrum_of_those_atoms": {"cross-section_in_Mb_at_every_0.5_eV_from_528_eV": {"r²SCAN, whole hole": "0.00 0.00 0.00 0.00 0.00 0.01 0.02 0.07 0.17 0.38 0.64 0.87 1.03 1.04 0.94 0.86 0.81 0.77 0.76 0.77 0.77 0.73 0.66 0.63 0.61 0.55 0.49 0.44 0.42 0.41 0.40 0.38 0.35 0.32 0.32 0.33 0.34 0.34 0.34 0.33 0.34", "r²SCAN, half a hole": "0.00 0.00 0.00 0.00 0.00 0.02 0.04 0.10 0.20 0.35 0.53 0.72 0.89 0.98 1.00 0.97 0.92 0.90 0.94 0.97 0.96 0.90 0.85 0.85 0.80 0.71 0.64 0.58 0.54 0.53 0.50 0.47 0.42 0.40 0.39 0.39 0.40 0.39 0.38 0.38 0.38", "LAK, whole hole": "0.00 0.00 0.00 0.00 0.00 0.01 0.03 0.08 0.20 0.41 0.66 0.86 1.00 1.00 0.92 0.84 0.79 0.74 0.74 0.75 0.74 0.68 0.63 0.61 0.59 0.53 0.47 0.43 0.41 0.40 0.39 0.37 0.34 0.32 0.31 0.32 0.33 0.34 0.34 0.33 0.33"}, "peaks_in_eV_(and_Mb)": {"r²SCAN, whole hole": "534.3 (1.06)", "r²SCAN, half a hole": "534.8 (1.00), 537.7 (0.98)", "LAK, whole hole": "534.2 (1.02)"}, "edge_eV": {"r²SCAN, whole hole": 532.22, "r²SCAN, half a hole": 532.19, "LAK, whole hole": 532.14}, "mean_energy_eV": {"r²SCAN, whole hole": 538.55, "r²SCAN, half a hole": 538.89, "LAK, whole hole": 538.52}}, "run_times": ["r²SCAN ground state, with core levels and field gradients, in VASP (171 atoms): 1,137 s on 16 vCPUs (AMD EPYC).", "r²SCAN single point with a core hole, and its absorption at that density, in VASP, 8 runs (171 atoms): 1,835 to 3,176 s each on 16 vCPUs (AMD EPYC, Intel Xeon).", "r²SCAN single point with half a core hole, and its absorption at that density, in VASP, 8 runs (171 atoms): 1,364 to 2,808 s each on 16 vCPUs (AMD EPYC, Intel Xeon).", "LAK single point with a core hole, and its absorption at that density, in VASP, 8 runs (171 atoms): 2,196 to 3,382 s each on 16 vCPUs (AMD EPYC).", "LAK ground state, with core levels and field gradients, in VASP (171 atoms): 567 s on 16 vCPUs (Intel Xeon)."]}